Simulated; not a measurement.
{"formula": "C14H8ClCuN4", "space_group": "P2/c", "property": "band gap under pressure", "method": {"name": "r²SCAN+rVV10, from cells of slightly less and more volume with the shape and atoms relaxed, at 0 K", "program": "dft", "known_error": "In our tests of r²SCAN on nine mostly stiff crystals without moments, the gap's dE/d ln V was on average 1.0 eV from the measured one and its dE/dP 7 meV per GPa, though a soft crystal's error per GPa can be many times that."}, "notes": ["Its molecules, chains or layers are only weakly bound to one another, so the modulus, and any slope per GPa, is rough.", "The remaining notes are on the crystal's structure and ground state.", "r²SCAN binds monovalent Cu in halides too weakly against divalent Cu and the metal, by 0.3 to 0.5 eV for each Cu atom in our tests against measurement. So it makes the real CuCl, CuBr and CuI unstable, and halides with less Cu too stable.", "r²SCAN+rVV10 puts Cu's and Ag's filled d levels too high, so such a compound's gap is typically 0.6 to 1.1 eV too narrow, and can close."], "caution": "Some of these results are doubtful; see the notes after them.", "structure": {"cell": {"a": 3.651, "b": 12.042, "c": 12.804, "beta": 93.16}, "sites": [["Cu", "2e", 0, 0.0066, 0.25], ["C", "4g", 0.0661, 0.2337, 0.198], ["C", "4g", 0.0776, 0.4379, 0.2006], ["C", "4g", 0.0795, 0.3737, 0.7015], ["C", "4g", 0.1484, 0.334, 0.1483], ["C", "4g", 0.2344, 0.131, 0.0571], ["C", "4g", 0.2889, 0.329, 0.0488], ["C", "4g", 0.3324, 0.2261, 0.0034], ["N", "4g", 0.1029, 0.1333, 0.1521], ["N", "4g", 0.1574, 0.4665, 0.6525], ["H", "4g", 0.1426, 0.2954, 0.6646], ["H", "4g", 0.2601, 0.0496, 0.022], ["H", "4g", 0.3571, 0.4049, 0.0088], ["H", "4g", 0.4339, 0.2167, 0.9259], ["Cl", "2f", 0.5, 0.8934, 0.25]], "relaxed_in": "r²SCAN+rVV10", "starting_structure": "a measured one from the Crystallography Open Database"}, "values": {"gap_slope_with_pressure_meV_per_GPa": -4.2, "gap_slope_with_log_volume_eV": 0.08, "least_direct_gap_slope_with_log_volume_eV": 0.35, "hydrostatic_bulk_modulus_GPa": 18.2}, "ground_state": {"method": "r²SCAN+rVV10", "program": "dft", "energy_above_hull_meV_per_atom": 221, "band_gap_eV": 0.46, "magnetic_order": "none"}, "notes_on_the_results": {"notes": ["With 2% less and more volume (steps of 0.02 in ln V), and the shape and atoms relaxed, the pressure changes by +0.40 and −0.33 GPa, which is a bulk modulus of 18.2 GPa. Each 1% of volume changes a by 0.36%, b by 0.12% and c by 0.51%, and the angles too.", "The r²SCAN+rVV10 gap changes by −2 meV when squeezed and by +1 meV when stretched, so dE/d ln V is 0.08 eV and dE/dP is −4.2 meV per GPa.", "The least direct gap changes by −8 meV when squeezed and by +7 meV when stretched, so its dE/d ln V is 0.35 eV and its dE/dP is −19.4 meV per GPa.", "Its elastic constants didn't settle whether the structure is mechanically stable, and these results are for it with its symmetry kept.", "A slope of under 1 eV in the volume is within the method's error, so even its sign is unsure.", "The remaining notes are on the crystal's structure and ground state.", "Its volume ends 5% smaller than in the measured structure from which it began. The calculation leaves out thermal and zero-point expansion."]}, "run_times": {"this_property": ["r²SCAN+rVV10 relaxation in a fixed cell, 9 runs (56 atoms, 90 k-points): from 23 s (1 step) to 78 s (8 steps) on 16 vCPUs, summing to 7.2 min.", "r²SCAN+rVV10 single point with band energies, 3 runs (56 atoms, 40 k-points): from 13 s to 18 s (both of those: bands at 18 k-points) on 16 vCPUs (AMD EPYC), summing to 47 s.", "Together these used 2.1 vCPU-hours."]}}